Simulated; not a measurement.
{"property": "adsorption energy", "adsorbate": "ZrCp(NMe2)3", "adsorbate_name": "(cyclopentadienyl)tris(dimethylamido)zirconium", "adsorbate_formula": "C11H23N3Zr", "surface": "Ru(0001), with a full layer of H in fcc hollows", "series": ["Adsorption of compounds of Zr on Ru(0001), with a full layer of H in fcc hollows, changing the ligands", "Adsorption of ZrCp(NMe2)3 on Ru(0001), changing how the surface is ended"], "definition": "The energy of the slab with one adsorbate, less those of the relaxed clean slab and the free adsorbate, so that a negative one means binding. It has no zero-point, thermal or spin–orbit term.", "method": "Plane-wave PAW DFT, with a dipole correction and Gaussian smearing of 0.2 eV, extrapolated to none. r²SCAN+rVV10 relaxed the slabs at a cutoff of 570 eV with a shifted 2×2 mesh, and their energies are single points with a shifted 3×3 mesh. rev-vdW-DF2 and vdW-DF2 each relaxed the lowest structure and its references again, with no search of its own (so a looser form may be lower in it) and with the slab scaled to its own lattice, at 510 eV (570 for vdW-DF2). The free adsorbate is in a box, at Γ with 0.01 eV of smearing, relaxed from a conformer that the learned potential OrbMol chose. The DFT code's cutoffs are the middle of a smooth edge, and its single points have its search for lower electronic states. The slab's runs have no spin.", "slab": "The slab was cut from the bulk crystal, with 4 atomic layers. The lowest 2 are held at the bulk's places. Its cell has 64 Ru and 16 H, and one adsorbate on one side, which is 0.99 per nm².", "search": "The learned potential PET-MAD with D3 and another learned potential proposed poses from 240 starts and 48 further moves. DFT took a few steps in 14 trials, and went on to relax 5. The search was for the whole molecule, and didn't look for its reactions, whose products may lie much lower. A further search with PET-MAD, from 80 more starts, let the molecule's ligands slip on its metal, and DFT's trials include its best whole poses. Starts were put in contact, so a barrier may lie between the gas and a structure here.", "known_errors": "This sort of face wasn't checked against measurements. On others r²SCAN+rVV10 mostly bound small adsorbates too strongly, with mean errors of 23% for atoms, radicals and CO on bare metals, 31% for other molecules there and 41% on bare conducting compounds. Against the RPA on its own structures, on Cu, Ru, Mo and TiN, r²SCAN+rVV10 bound molecules more strongly by 0.42 eV on average (44%, in 38 cases), and atoms and radicals by 0.45 eV (12%, in 17). rev-vdW-DF2 did so by 21% and 13%. In 70 random cases, two searches that were at least as thorough as this one differed by over 0.05 eV in five (by up to 1.2 eV, or about 50%), and in a sixth only one of them found a minimum with the molecule whole. So a lower structure is missed in a few per cent or more. In 25 cases, 1.3 to 2 times the area moved the energy by 0.02 eV on average (1%), and 0.19 at most. On ten metallic faces two more held layers moved CO's and O's energies by 0.06 eV on average (2%), and by 0.13 at most.", "adsorption_energy_eV": {"r²SCAN+rVV10": -1.08, "rev-vdW-DF2": -0.89, "vdW-DF2": -0.79}, "agreement": "The 3 functionals agree on the sign. They span 0.29 eV, or 27% of r²SCAN+rVV10's value.", "lower_product_from_another_start": {"about": "So in r²SCAN+rVV10 the whole adsorbate is at best metastable. The barrier to this wasn't calculated and may be high, and other products may lie lower.", "binding": "It has become C11H24N3Zr (with H from the slab, with no bond to the surface). Within the slab 3 Ru–H bonds opened.", "energy_from_the_same_zero_eV": {"r²SCAN+rVV10": -1.54, "rev-vdW-DF2": -1.32, "vdW-DF2": -1.17}}, "log10_of_the_desorption_rate_per_s": {"about": "Only an estimate, which takes the binding energy for the barrier. Its prefactor of 1e16 per second is assumed, and could be off by two or three powers of ten. Each 0.1 eV of error in the energy is about another, and r²SCAN+rVV10 mostly binds too strongly, so the true rate is probably higher, and may lie outside the range. A reaction may come first.", "150 °C": {"r²SCAN+rVV10": 3, "range_over_the_functionals": [3, 7]}, "300 °C": {"r²SCAN+rVV10": 7, "range_over_the_functionals": [7, 9]}}, "in_r²SCAN+rVV10": {"geometry": {"about": "A bond here is a distance within 0.4 Å of the sum of two covalent radii, or 0.3 Å with H.", "binding": "No atom of it is within bonding distance of the surface, and it has no ordinary hydrogen bond.", "pair_that_comes_nearest_to_a_bond_ang": {"adsorbate H to surface Ru": 2.9}, "height_of_its_lowest_C_over_the_outermost_Ru_ang": 3.75, "its_most_changed_bonds_free_and_adsorbed_ang": {"Zr–C": [[2.588, 2.529], [2.561, 2.512], [2.585, 2.57], [2.536, 2.53]], "Zr–N": [[2.061, 2.101], [2.061, 2.097], [2.073, 2.07]], "C–H": [[1.102, 1.09], [1.091, 1.102], [1.094, 1.103], [1.101, 1.093]]}, "largest_move_in_the_slab_but_for_H_ang": {"Ru": 0.01}, "shortest_distance_to_its_periodic_images_ang": 3.26}, "parts_of_the_energy_eV": {"straining_the_slab": 0.01, "straining_the_adsorbate": 0.17, "between_its_periodic_images_without_the_slab": -0.06, "joining_the_two_in_those_shapes": -1.2}, "rVV10's_term_within_the_whole_eV": -0.93, "bader_charges_e": {"net_on_the_adsorbate's_atoms": 0.11}, "dipole_of_the_free_adsorbate_debye": 0.41, "work_function_clean_and_covered_eV": [5.08, 4.32], "d_band_centre_of_the_clean_site_from_the_fermi_level_eV": {"Ru": -1.82}, "other_relaxed_structures": [{"binding": "No atom of it is within bonding distance of the surface, and it has no ordinary hydrogen bond.", "energy_from_the_same_zero_eV": -1.03}], "structure": {"about": "In Å, from the slab's nearest atom, with z along the outward normal.", "cell_ang": [[10.788, 0.0, 0.0], [-5.394, 9.343, 0.0], [0.0, 0.0, 31.0]], "adsorbate": ["Zr 2.70 1.20 3.55", "C 1.56 3.34 4.25", "C 1.99 3.59 2.93", "C 3.41 3.59 2.93", "C 3.84 3.34 4.26", "C 2.70 3.20 5.07", "H 0.53 3.26 4.58", "H 1.36 3.74 2.06", "H 4.04 3.74 2.07", "H 4.87 3.27 4.58", "H 2.70 2.99 6.13", "C 0.72 -0.97 2.81", "N 0.86 0.48 2.85", "C -0.44 1.09 2.74", "H 0.08 -1.33 3.63", "H 0.26 -1.31 1.87", "H 1.69 -1.47 2.90", "H -1.06 0.88 3.63", "H -1.00 0.70 1.87", "H -0.37 2.17 2.62", "C 3.90 -0.05 6.12", "N 2.71 0.11 5.32", "C 1.52 -0.06 6.12", "H 3.92 0.67 6.96", "H 3.95 -1.05 6.56", "H 4.80 0.11 5.52", "H 1.47 -1.06 6.56", "H 1.48 0.66 6.96", "H 0.62 0.09 5.52", "C 4.69 -0.96 2.82", "N 4.54 0.48 2.85", "C 5.85 1.10 2.74", "H 5.15 -1.30 1.88", "H 3.72 -1.46 2.91", "H 5.32 -1.32 3.65", "H 6.40 0.71 1.87", "H 5.77 2.18 2.61", "H 6.47 0.90 3.63"], "nearest_atoms_of_the_slab": ["H 0.00 0.00 0.00", "H 5.37 0.00 0.00", "H 1.35 -2.35 0.02", "H 4.02 -2.35 0.02", "H 1.33 2.33 0.02", "H 4.04 2.33 0.02", "H 6.73 2.35 0.02", "H -1.36 2.35 0.02", "H 8.08 -0.02 0.02", "H 2.69 4.67 0.01", "H 5.38 4.67 0.03", "H -0.01 4.67 0.03", "H 6.74 -2.34 0.03", "H -1.37 -2.34 0.03", "Ru 6.73 0.78 -1.01", "Ru -0.02 -1.56 -1.01", "Ru -1.37 0.78 -1.01", "Ru 5.38 -1.56 -1.01", "H 2.68 -0.02 0.04", "Ru 2.68 3.11 -1.01", "Ru 5.38 3.11 -1.01", "Ru -0.02 3.11 -1.01", "Ru 1.33 5.45 -1.01", "Ru 4.03 5.45 -1.01", "Ru 1.34 0.78 -1.00", "Ru 4.03 0.78 -1.00", "Ru 2.68 -1.56 -1.01"]}}, "as_the_other_functionals_relaxed_it": {"rev-vdW-DF2": {"lattice_longer_by_percent": 0.5, "distance_from_its_H_to_Ru_ang": 2.93}, "vdW-DF2": {"lattice_longer_by_percent": 3.6, "distance_from_its_H_to_Ru_ang": 3.12}}, "orbital_levels_from_the_vacuum_eV": {"about": "An empty level within 1.2 eV of the vacuum is left out.", "r²SCAN+rVV10": {"free_adsorbate": {"highest_filled": -4.51}}}, "runs_below": "They are those on the slab with its adsorbate, and any that ran out of memory. The references' had like inputs, and are left out with their warnings. The first steps were stopped after six on purpose, which the DFT code can call a failure.", "run_times": ["run in the DFT code that needed more memory: 65 s on 8 vCPUs (AMD EPYC).", "relaxations with a learned potential, and not DFT (118 atoms): 30 s on one shared H100.", "search for poses with the learned potential PET-MAD-S 1.6.0 and D3, 2 runs (118 atoms): 2,243 to 2,566 s each on 16 vCPUs (AMD EPYC).", "r²SCAN+rVV10 first steps from several poses in the DFT code, 4 runs (118 atoms): 476 to 4,032 s each on 8 vCPUs (AMD EPYC, Intel Xeon).", "r²SCAN+rVV10 relaxation, 6 runs (118 atoms): 97 to 1,453 s each on 8 vCPUs (AMD EPYC, Intel Xeon).", "r²SCAN+rVV10 single point, 5 runs (118 atoms): 395 to 847 s each on 16 vCPUs (Intel Xeon).", "rev-vdW-DF2 relaxation, 2 runs (118 atoms): 248 to 338 s each on 8 vCPUs (AMD EPYC).", "rev-vdW-DF2 single point, 2 runs (118 atoms): 157 to 369 s each on 16 vCPUs (Intel Xeon).", "vdW-DF2 relaxation, 2 runs (118 atoms): 640 to 652 s each on 8 vCPUs (AMD EPYC, Intel Xeon).", "vdW-DF2 single point, 2 runs (118 atoms): 97 to 679 s each on 16 vCPUs (AMD EPYC, Intel Xeon)."]}